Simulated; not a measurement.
{"formula": "Y2RuGe", "space_group": "Amm2", "property": "relaxed structure and formation energy", "method": {"name": "r²SCAN", "program": "dft", "known_error": "On alloys and other crystals with few anions or none in our tests, it missed measured formation enthalpies by 0.05 eV per atom and volumes by 1.5% on average. Its competing phases and elements may have used any of our builds. Put on one zero, their energies agreed within 0.13 meV per atom in nine of ten, but about one magnetic run in fifty ended in another state."}, "notes": ["The hull is built from a list of measured and predicted phases of these elements, in the same method. Most of those were relaxed by a learned potential and then loosely by DFT, which in a few left the potential's cell as it was.", "In our tests the cohesive energies of 22 transition metals missed by 0.4 eV per atom on average, and a compound carries its elements' errors in proportion.", "The states at the Fermi level are averaged over about 0.1 eV.", "A label such as Y1 counts that element's sites, in the structure's order.", "The formation energy is relative to hcp Y (ferromagnetic in r²SCAN, unlike the real metal; the moments lower that metal by about 40 meV per Y atom), hcp Ru and diamond Ge.", "Our list of phases has no other structure of this formula, so none was compared."], "structure": {"cell": {"a": 3.804, "b": 4.265, "c": 10.936}, "sites": [["Y", "2a", 0, 0, 0], ["Y", "2b", 0.5, 0, 0.2819], ["Ru", "2a", 0, 0, 0.7314], ["Ge", "2b", 0.5, 0, 0.579]], "relaxed_in": "r²SCAN", "before_relaxation": {"source": "a calculated one from the Alexandria database", "space_group": "Amm2", "cell": {"a": 3.896, "b": 4.239, "c": 10.87}, "sites": [["Y", "2a", 0, 0, 0], ["Y", "2b", 0.5, 0, 0.2818], ["Ru", "2a", 0, 0, 0.7285], ["Ge", "2b", 0.5, 0, 0.5768]]}}, "values": {"formation_energy_eV_per_atom": -0.669, "energy_above_hull_meV_per_atom": 54, "cohesive_energy_eV_per_atom": 5.27, "band_gap_eV": 0.0, "states_at_fermi_level_per_eV_per_atom": 0.46, "unenhanced_sommerfeld_coefficient_mJ_per_K2_per_mol_of_atoms": 1.08, "density_g_per_cm3": 6.58, "volume_Å3_per_atom": 22.18, "magnetic_order": "none", "dimensions_of_bonding": 3, "is_polar": true, "nearest_neighbours_Å": {"Ru–Ge": 2.53, "Y–Ru": 2.91}, "neighbours": {"Y1": "3 Ru (1 at 2.94 and 2 at 3.31 Å), 4 Ge at 2.99 Å and 8 Y (2 at 3.62, 4 at 3.72 and 2 at 3.80 Å)", "Y2": "4 Ru at 2.91 Å, 3 Ge (2 at 3.08 and 1 at 3.25 Å) and 8 Y (2 at 3.62, 4 at 3.72 and 2 at 3.80 Å)", "Ru": "2 Ge at 2.53 Å (98° apart) and 7 Y (4 at 2.91, 1 at 2.94 and 2 at 3.31 Å)", "Ge": "2 Ru at 2.53 Å (98° apart) and 7 Y (4 at 2.99, 2 at 3.08 and 1 at 3.25 Å)"}, "shortest_distances_of_other_pairs_Å": {"Ru–Ru": 3.8, "Ge–Ge": 3.8}, "lowest_mixture_of_other_formulas": [{"formula": "Y4Ge3", "space_group": "I-43d", "share_of_atoms": 0.583, "formation_energy_eV_per_atom": -1.013, "structure_is_by_analogy": true}, {"formula": "YRu2", "space_group": "P6_3/mmc", "share_of_atoms": 0.312, "formation_energy_eV_per_atom": -0.314, "structure_is_from": "the Materials Project"}, {"formula": "Y3Ru2", "space_group": "I4/mmm", "share_of_atoms": 0.104, "formation_energy_eV_per_atom": -0.331, "structure_is_by_analogy": true}], "energy_above_that_mixture_meV_per_atom": 54}, "notes_on_the_results": {"notes": ["DFT reaches this structure both by itself and after a learned potential has taken the relaxation's first steps. No distortion of lower symmetry was looked for, except any that an order of spins or orbitals brings, so the crystal may be unstable against one.", "No lower state came from starting with parallel or opposed spins."]}, "run_times": {"relaxation_and_ground_state": ["The learned potential PET-MAD, first guess at the structure, which DFT may not use (4 atoms): 9 s on 4 vCPUs (Intel Xeon).", "r²SCAN single point, 11 runs: from 6 s (4 atoms, 420 k-points, light settings) to 38 s (8 atoms, 200 k-points, spin-polarised, light settings) on 4 vCPUs (AMD EPYC), summing to 3.2 min.", "r²SCAN single point (8 atoms, 256 k-points, spin-polarised, light settings): 12 s on 16 vCPUs (AMD EPYC).", "r²SCAN relaxation, 3 runs (4 atoms): from 11 s (160 k-points, 5 steps) to 34 s (480 k-points, 10 steps) on 4 vCPUs (AMD EPYC), summing to 60 s.", "r²SCAN relaxation (4 atoms, 2,304 k-points, 5 steps): 19 s on 16 vCPUs (AMD EPYC).", "r²SCAN single point with band energies (4 atoms, 480 k-points, bands at 401 k-points): 20 s on 4 vCPUs (AMD EPYC).", "Together these used 27 vCPU-minutes."]}}